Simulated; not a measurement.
{"formula": "AgMgPO4", "space_group": "I-4", "property": "Raman spectrum", "method": {"name": "harmonic modes at Γ, from force constants, Born charges and Raman tensors by perturbation theory in r²SCAN, with Placzek's formula for a powder's areas at 532 nm and 300 K, off resonance", "program": "The DFT code, with our own scripts for the modes, their symmetries and their areas", "known_error": "In our tests on 40 insulators, half of 110 measured Raman lines were met within 1.4%, and nine in ten within 7%; the line of largest area was the one that is measured strongest in 8 of 10 crystals (whose spectra we took from memory), and no efficiency was set against a measured one."}, "notes": ["Strongest means of largest area. Widths aren't calculated, and a narrow line may stand taller.", "Only a few kinds of bond are examined in naming a mode's motion, so it may also stretch others.", "Stability away from Γ wasn't calculated.", "The remaining notes are on the crystal's structure and ground state.", "r²SCAN puts Cu's and Ag's filled d levels too high, so such a compound's gap is typically 0.8 to 1.5 eV too narrow, and can close."], "caution": "The crystal's structure or ground state is in some doubt; see the notes after the results.", "values": {"lines_allowed_by_symmetry": 13, "strongest_line_cm-1": 975, "strongest_line_percent_of_area": 39, "strongest_line_efficiency_1e-9_per_cm_per_sr": 46, "total_efficiency_1e-9_per_cm_per_sr": 120, "lines": [{"frequency_cm-1": 82, "symmetry": "B", "area_percent_of_strongest": 52, "kinetic_energy_and_motion": "Ag 52%, O 26%"}, {"frequency_cm-1": 97, "symmetry": "E", "area_percent_of_strongest": 52, "kinetic_energy_and_motion": "O 48%, Ag 38%"}, {"frequency_cm-1": 174, "symmetry": "E", "area_percent_of_strongest": 3, "kinetic_energy_and_motion": "O 69%; turns PO₄ groups"}, {"frequency_cm-1": 335, "symmetry": "B", "area_percent_of_strongest": "<1", "kinetic_energy_and_motion": "Mg 62%, O 37%"}, {"frequency_cm-1": 347, "symmetry": "A", "area_percent_of_strongest": 13, "kinetic_energy_and_motion": "O 100%; turns PO₄ groups"}, {"frequency_cm-1": 385, "symmetry": "A", "area_percent_of_strongest": 10, "kinetic_energy_and_motion": "O 100%; bends PO₄ groups"}, {"frequency_cm-1": 401, "symmetry": "E", "area_percent_of_strongest": 1, "kinetic_energy_and_motion": "Mg 61%, O 30%"}, {"frequency_cm-1": 490, "symmetry": "B", "area_percent_of_strongest": 2, "kinetic_energy_and_motion": "O 91%; bends PO₄ groups"}, {"frequency_cm-1": 560, "symmetry": "B", "area_percent_of_strongest": 4, "kinetic_energy_and_motion": "O 57%, P 28%; bends PO₄ groups"}, {"frequency_cm-1": 609, "symmetry": "E", "area_percent_of_strongest": "<1", "kinetic_energy_and_motion": "O 64%, P 25%; bends PO₄ groups"}, {"frequency_cm-1": 975, "symmetry": "A", "area_percent_of_strongest": 100, "kinetic_energy_and_motion": "O 100%; stretches P–O symmetrically"}, {"frequency_cm-1": 1019, "symmetry": "B", "area_percent_of_strongest": 2, "kinetic_energy_and_motion": "O 61%, P 39%; stretches P–O antisymmetrically"}, {"frequency_cm-1": 1037, "symmetry": "E", "area_percent_of_strongest": 13, "kinetic_energy_and_motion": "O 61%, P 39%; stretches P–O antisymmetrically"}], "optical_modes_by_where_symmetry_allows_them": {"Raman": "3A", "Raman and infrared": "5B + 5E"}, "mean_electronic_permittivity": 2.64}, "structure": {"cell": {"a": 5.133, "c": 7.637}, "sites": [["Ag", "2a", 0, 0, 0], ["Mg", "2b", 0, 0, 0.5], ["P", "2c", 0, 0.5, 0.25], ["O", "8g", 0.133, 0.2917, 0.3646]], "relaxed_in": "r²SCAN", "starting_structure": "a calculated one from the Alexandria database"}, "ground_state": {"method": "r²SCAN", "program": "dft", "energy_above_hull_meV_per_atom": 38, "magnetic_order": "none"}, "notes_on_the_results": {"notes": ["In the vibration at 975 cm⁻¹, with the largest move of an atom taken as 0.1 Å, the first-order changes of length include +0.10 Å for P–O (1.54 Å long), −0.08 Å for Mg–O (1.94 Å long) and −0.02 Å for Ag–O (2.40 Å long).", "Polar modes are given at their transverse frequencies, with only the Raman area that is scattered within about 15 cm⁻¹ of those. Their longitudinal and oblique waves scatter at other frequencies, up to 1110 cm⁻¹, and are left out of the lines, the total and the shares.", "The remaining notes are on the crystal's structure and ground state.", "The crystal lies 38 meV per atom above another structure of this formula, one built by analogy with a form of AgCoPO₄, in space group P-1."]}, "run_times": {"this_property": ["r²SCAN DFPT Γ-point phonons, permittivity and Born charges with their ground state (7 atoms, 5×5×5 k-mesh, further k-points of its own for the field's response): 13 s on 16 vCPUs (AMD EPYC).", "r²SCAN DFPT Raman tensors and χ⁽²⁾ with their ground state (7 atoms, 3×3×3 k-mesh, 5×5×5 k-mesh for the density and further k-points of its own for the field's response): 16 s on 16 vCPUs (AMD EPYC).", "Together these used 7.7 vCPU-minutes."]}}